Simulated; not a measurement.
{"formula": "Y10RhAl3", "space_group": "P6_3/mmc", "property": "surface energy and work function", "of": {"face": "(1 0 -1 0)", "terminations": ["2 Y, with Y at 0.70 Å beneath it as cut", "Y, with 2 Al at 0.25 Å beneath it as cut"]}, "method": {"name": "r²SCAN on a slab", "program": "dft", "known_error": "In our r²SCAN tests, work functions were 0.2 eV too low on average and up to 0.7 (37 faces of 16 crystals), and five elements' mean surface energies within 21% of measurement; compounds' are untested."}, "notes": ["The surface stress is rough: in our test on one face of a metal, it went from 0.8 to 1.9 N/m with the mesh and the thickness.", "The cut breaks 19.5 Y–Y (3.51 to 3.65 Å), 15.1 Y–Al (3.05 to 3.51 Å), 4.3 Al–Al (3.28 Å) and 2.2 Y–Rh (3.49 Å) bonds per nm², for the two new faces together.", "The slab's two sides differ, so its energy and stress are their means, and any pair of numbers is in the order of the terminations.", "The slab is bare and stoichiometric. A learned potential (PET-OMat) chose its cut and starting positions, from which r²SCAN relaxed it, with its middle held. A reconstruction may have been missed, and no other thickness was tried."], "structure": {"cell": {"a": 9.647, "c": 9.589}, "sites": [["Y", "2a", 0, 0, 0], ["Y", "6h", 0.542, 0.084, 0.25], ["Y", "12k", 0.2072, 0.4144, 0.0599], ["Rh", "2c", "1/3", "2/3", 0.25], ["Al", "6h", 0.8867, 0.7734, 0.25]], "relaxed_in": "r²SCAN", "starting_structure": "a calculated one from the Materials Cloud three-dimensional crystals database, as copied in the data set Massive Atomic Diversity", "slab": {"atoms": 56, "thickness_A": 16.7, "surface_cell": {"a": 9.59, "b": 9.65, "gamma": 90.0}}}, "values": {"mean_surface_energy_J_per_m2": 1.14, "work_function_eV": [2.71, 3.38], "mean_tensile_surface_stress_averaged_over_directions_N_per_m": 1.3, "outer_atoms_move_out_from_slab_middle_A": [{"Y": 0.09}, {"Y": -0.03}]}, "ground_state": {"method": "r²SCAN", "program": "dft", "energy_above_hull_meV_per_atom": 2, "magnetic_order": "none"}, "notes_on_the_results": {"notes": ["Another cut of this face gives 1.12 J/m²."]}, "run_times": {"this_property": ["The learned potential PET-OMat, first guess at the structure, which DFT may not use (28 atoms): 8 s on 4 vCPUs (Intel Xeon).", "The learned potential PET-OMat, screening and relaxations of candidate slabs, 3 runs (at most 112 atoms): from 62 s (1 face) to 3.7 min (13 faces) on 16 vCPUs, summing to 8.0 min.", "r²SCAN relaxation in a fixed cell, 7 runs (cell with vacuum): from 45 s (56 atoms, 16 k-points, 6 steps) to 6.7 min (112 atoms, 12 k-points, 6 steps) on 16 vCPUs, summing to 24 min.", "r²SCAN single point, 13 runs: from 14 s (28 atoms, 252 k-points) to 7.5 min (112 atoms, 12 k-points, cell with vacuum) on 16 vCPUs, summing to 38 min.", "Together these used 19 vCPU-hours.", "These runs were for 7 cuts of its faces together."]}}